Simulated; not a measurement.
{"formula": "La2RhIr4Ge3", "space_group": "P-4m2", "property": "relaxed structure and formation energy", "method": {"name": "r²SCAN", "program": "our DFT code", "known_error": "On alloys and other crystals with few anions or none in our tests, it missed measured formation enthalpies by 0.05 eV per atom and volumes by 1.5% on average. Its competing phases and elements may have used any of our builds. Put on one zero, their energies agreed within 0.13 meV per atom in nine of ten, but about one magnetic run in fifty ended in another state."}, "notes": ["A learned potential took the relaxation's first steps, and DFT finished it. No distortion of lower symmetry was looked for, except any that an order of spins or orbitals brings, so the crystal may be unstable against one.", "The values with spin–orbit coupling rest on a further run, with no atom moved. All the others leave it out. In our tests on six compounds, our DFT code and VASP differed by 0.01 eV per atom on average in the coupling's effect on the formation energy.", "The hull is built from a list of measured and predicted phases of these elements, in the same method. Most of those were relaxed by a learned potential and then loosely by DFT, which in a few left the potential's cell as it was.", "In our tests the cohesive energies of 22 transition metals missed by 0.4 eV per atom on average, and a compound carries its elements' errors in proportion.", "The states at the Fermi level are averaged over about 0.1 eV.", "A label such as Ir1 counts that element's sites, in the structure's order.", "The formation energy is relative to double hcp La, fcc Rh, fcc Ir and diamond Ge.", "Our list of phases has no other structure of this formula, so none was compared."], "structure": {"cell": {"a": 4.246, "c": 10.362}, "sites": [["La", "2g", 0, 0.5, 0.2498], ["Rh", "1a", 0, 0, 0], ["Ir", "1c", 0.5, 0.5, 0.5], ["Ir", "1d", 0, 0, 0.5], ["Ir", "2g", 0, 0.5, 0.8663], ["Ge", "1b", 0.5, 0.5, 0], ["Ge", "2g", 0, 0.5, 0.6283]], "relaxed_in": "r²SCAN", "before_relaxation": {"source": "a calculated one from the Alexandria database", "space_group": "P-4m2", "cell": {"a": 4.261, "c": 10.48}, "sites": [["La", "2g", 0, 0.5, 0.2503], ["Rh", "1a", 0, 0, 0], ["Ir", "1c", 0.5, 0.5, 0.5], ["Ir", "1d", 0, 0, 0.5], ["Ir", "2g", 0, 0.5, 0.8647], ["Ge", "1b", 0.5, 0.5, 0], ["Ge", "2g", 0, 0.5, 0.6287]]}}, "values": {"formation_energy_eV_per_atom": -0.758, "energy_above_hull_meV_per_atom": 69, "cohesive_energy_eV_per_atom": 6.1, "band_gap_eV": 0.0, "states_at_fermi_level_per_eV_per_atom": 0.45, "unenhanced_sommerfeld_coefficient_mJ_per_K2_per_mol_of_atoms": 1.06, "density_g_per_cm3": 12.15, "volume_Å3_per_atom": 18.68, "magnetic_order": "none", "formation_energy_with_spin_orbit_eV_per_atom": -0.747, "band_gap_with_spin_orbit_eV": 0.0, "states_at_fermi_level_with_spin_orbit_per_eV_per_atom": 0.5, "dimensions_of_bonding": 3, "is_polar": false, "nearest_neighbours_Å": {"Ir–Ge": 2.47, "Rh–Ir": 2.53, "La–Ir": 3.23}, "neighbours": {"La": "8 Ir (4 at 3.23 and 4 at 3.35 Å), 6 Ge (4 at 3.26 and 2 at 3.35 Å) and 2 Rh at 3.35 Å [1 more Ge at 3.92 Å]", "Rh": "4 Ir at 2.53 Å, 4 Ge at 3.00 Å and 4 La at 3.35 Å [distorted cuboctahedron]", "Ir1 and Ir2": "4 Ge at 2.50 Å, 4 Ir at 3.00 Å and 4 La at 3.35 Å", "Ir3": "3 Ge (1 at 2.47 and 2 at 2.53 Å), 2 Rh at 2.53 Å and 4 La at 3.23 Å", "Ge1": "4 Ir at 2.53 Å, 4 Rh at 3.00 Å and 4 La at 3.35 Å [distorted cuboctahedron]", "Ge2": "5 Ir (1 at 2.47 and 4 at 2.50 Å) and 4 La at 3.26 Å"}, "lowest_mixture_of_other_formulas": [{"formula": "LaIr2Ge", "space_group": "I4_1/amd", "share_of_atoms": 0.563, "formation_energy_eV_per_atom": -0.871, "structure_is_by_analogy": true}, {"formula": "LaRh6Ge4", "space_group": "P-6m2", "share_of_atoms": 0.183, "formation_energy_eV_per_atom": -0.785, "structure_is_from": "the Materials Project"}, {"formula": "La5Ir19Ge12", "space_group": "P-62m", "share_of_atoms": 0.133, "formation_energy_eV_per_atom": -0.664, "structure_is_by_analogy": true}, {"formula": "LaIr2Ge2", "space_group": "P4/nmm", "share_of_atoms": 0.12, "formation_energy_eV_per_atom": -0.869, "structure_is_from": "the Materials Project"}], "energy_above_that_mixture_meV_per_atom": 69}, "notes_on_the_results": {"notes": ["No lower state came from starting with parallel or opposed spins."]}, "run_times": {"relaxation_and_ground_state": ["The learned potential PET-MAD, first guess at the structure, which DFT may not use (10 atoms): 20 s on 4 vCPUs (AMD EPYC).", "Our DFT code, r²SCAN single point, 8 runs (10 atoms): from 14 s (196 k-points, light settings) to 29 s (196 k-points, spin-polarised, light settings) on 4 vCPUs (AMD EPYC), summing to 3.0 min.", "Our DFT code, r²SCAN single point, 3 runs (20 atoms, spin-polarised, light settings): from 19 s (100 k-points) to 32 s (128 k-points) on 16 vCPUs (AMD EPYC), summing to 74 s.", "Our DFT code, r²SCAN relaxation (10 atoms, 196 k-points, 5 steps): 34 s on 4 vCPUs (AMD EPYC).", "Our DFT code, r²SCAN single point with band energies (10 atoms, 256 k-points, bands at 126 k-points): 16 s on 16 vCPUs (AMD EPYC).", "Our DFT code, r²SCAN single point with density of states (10 atoms, 147 k-points, 1,176-point k-mesh for the density of states): 34 s on 4 vCPUs (AMD EPYC).", "Our DFT code, r²SCAN+SOC single point with density of states (10 atoms, 147 k-points, 1,176-point k-mesh for the density of states): 41 s on 16 vCPUs (AMD EPYC).", "Together these used 53 vCPU-minutes."]}}